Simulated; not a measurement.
{"formula": "Cs2BaP4O12", "space_group": "I-4", "property": "electric field gradients and quadrupole couplings", "method": {"name": "r²SCAN", "program": "dft", "known_error": "In our tests on 74 crystals, 83 quadrupole couplings of various elements lay typically 10% from the measured ones, and within 25% four times in five, though small ones can be far off."}, "notes": ["The gradients are for atoms at rest. Vzz is the tensor's principal value of largest size. A coupling is the size of eQVzz/h, for the isotope's tabulated quadrupole moment Q (Stone, IAEA, INDC(NDS)-0833, 2021). A site's number counts its element's sites in the structure's order.", "The remaining notes are on the crystal's structure and ground state.", "The gap in r²SCAN is typically 20 to 30% too narrow, by our tests."], "values": {"sites": {"Cs": {"Vzz_1e21_V_per_m2": -6.6, "asymmetry": 0.33, "isotope": "133Cs", "quadrupole_coupling_size_MHz": 0.547, "highest_NQR_line_MHz": 0.116}, "Ba": {"Vzz_1e21_V_per_m2": -5.8, "asymmetry": 0.0, "isotope": "137Ba", "quadrupole_coupling_size_MHz": 33.1, "highest_NQR_line_MHz": 16.5}, "P": {"Vzz_1e21_V_per_m2": -8.26, "asymmetry": 0.6}, "O1": {"Vzz_1e21_V_per_m2": 12.9, "asymmetry": 0.43, "Vzz_axis": "at 25° to its shortest bond (to P)", "isotope": "17O", "quadrupole_coupling_size_MHz": 7.96, "highest_NQR_line_MHz": 2.31}, "O2": {"Vzz_1e21_V_per_m2": 7.83, "asymmetry": 0.06, "Vzz_axis": "towards a neighbouring P", "isotope": "17O", "quadrupole_coupling_size_MHz": 4.85, "highest_NQR_line_MHz": 1.45}, "O3": {"Vzz_1e21_V_per_m2": 7.99, "asymmetry": 0.03, "Vzz_axis": "towards a neighbouring P", "isotope": "17O", "quadrupole_coupling_size_MHz": 4.95, "highest_NQR_line_MHz": 1.48}}}, "structure": {"cell": {"a": 7.94, "c": 10.88}, "sites": [["Cs", "4e", 0, 0, 0.175], ["Ba", "2c", 0, 0.5, 0.25], ["P", "8g", 0.157, 0.2038, 0.5247], ["O", "8g", 0.0401, 0.8149, 0.5616], ["O", "8g", 0.1462, 0.6833, 0.0544], ["O", "8g", 0.1849, 0.7493, 0.3576]], "relaxed_in": "r²SCAN", "starting_structure": "a guess, made by putting other elements into a known structure and scaling its cell"}, "ground_state": {"method": "r²SCAN", "program": "dft", "energy_above_hull_meV_per_atom": 0, "magnetic_order": "none"}, "notes_on_the_results": {"notes": ["By Löwdin's projections, O1's p orbital along the axis of Vzz holds 1.48 electrons, and the two across it 1.80 each on average; O2's p orbital along the axis of Vzz holds 1.55 electrons, and the two across it 1.75 each on average; O3's p orbital along the axis of Vzz holds 1.55 electrons, and the two across it 1.75 each on average. These counts move charge from anions to cations, so they compare only between sites with like neighbours, and to about 0.03 electron. In our tests such counts followed large changes of a gradient, but not always those of about 10%."]}, "run_times": {"this_property": ["r²SCAN single point with electric field gradients (19 atoms, 5×5×5 k-mesh): 44 s on 4 vCPUs (Intel Xeon).", "r²SCAN single point (19 atoms, 5×5×5 k-mesh): 50 s on 4 vCPUs (Intel Xeon).", "Together these used 6.3 vCPU-minutes."]}}